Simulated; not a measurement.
{"formula": "CaMg4Ga2", "space_group": "Cmmm", "property": "optical response and colour of a metal", "method": {"name": "r²SCAN", "program": "dft", "known_error": "In our tests on 21 metals, its reflectance near 633 nm missed the measured one by 4 percentage points in the median, but by 19 to 28 in copper, TiN and AuAl₂, and in an earlier test by 38 in VN."}, "notes": ["The spectrum is that of independent particles, without local fields or spin–orbit coupling. The free electrons' damping isn't calculated, but taken as 0.1 eV. The transitions between bands are smeared by 0.1 eV, and their lifetimes, which would smooth peaks and dips, are left out.", "A reflectance is a flat surface's at normal incidence, and the colour is that of its mirror reflection in daylight. They and ε are means over polarisations. The film is free-standing and has that mean ε, and the sunlight is AM1.5G. The sphere is far smaller than the wavelength, and a value for a range is a mean over photon energy.", "The lowest plasmon is taken as the first energy at which ε₁ rises through zero with an ε₂ under 2, or under 5 if that zero is sharp. The strongest peak of energy loss can lie far higher. Over 8 eV ε₁ often grazes zero, so the plasmon can be many eV wide, and another zero could have counted. Its energy hasn't been tested against measurement."], "values": {"unscreened_plasma_energy_of_free_electrons_eV": 5.75, "least_unscreened_plasma_energy_over_polarisations_eV": 5.27, "polarisation_of_plasmon_and_onset": "along b", "lowest_plasmon_eV": 11.92, "interband_onset_eV": null, "reflectance_percent": {"450 nm": 68, "550 nm": 65, "633 nm": 67, "650 nm": 66}, "permittivity_at_633_nm": {"ε1": -12, "ε2": 22}, "interband_ε2": {"0.5 eV": 36, "0.75 eV": 43, "1 eV": 34, "1.25 eV": 22, "1.5 eV": 25, "2 eV": 20, "3 eV": 9.9, "5 eV": 2.7}, "plasmonic_quality_−ε1/ε2_at_633_nm": 0.54, "colour_CIELAB": {"L*": 85, "a*": 1, "b*": -2, "C*": 2}, "sunlight_absorbed_by_an_opaque_piece_percent": 31, "daylight_through_a_10_nm_film_percent": 21, "width_of_hyperbolic_range_eV": 0.0, "absorption_of_a_small_sphere_in_water_um2_per_um3": {"400 to 700 nm": 14, "700 to 1350 nm": 4.8}, "mean_interband_ε2_from_800_to_2500_nm": 32}, "structure": {"cell": {"a": 4.452, "b": 16.022, "c": 4.456}, "sites": [["Ca", "2a", 0, 0, 0], ["Mg", "4i", 0, 0.3219, 0], ["Mg", "4j", 0, 0.1775, 0.5], ["Ga", "4j", 0, 0.4238, 0.5]], "relaxed_in": "r²SCAN", "starting_structure": "a calculated one from the Alexandria database"}, "ground_state": {"method": "r²SCAN", "program": "dft", "energy_above_hull_meV_per_atom": 12, "magnetic_order": "none"}, "notes_on_the_results": {"notes": ["The free electrons' plasma energy is 5.75 eV (5.8 along a, 6.2 along b and 5.3 along c). The plasmon is given for light polarised along b, where the crystal conducts best. With the transitions between bands, the lowest plasmon lies at 11.92 eV, where that polarisation's ε₁ rises through zero and ε₂, with the free electrons' part, is 0.12.", "For light polarised along b, the ε₂ of the transitions between bands is already over 1 at 0.3 eV, the lowest energy that is looked at, so no onset is given. A clear window, in which it stays under 1 just above the plasmon, is looked for only where the plasmon lies under 5 eV.", "At 633 nm, by axis, ε is −7.5 + 19i along a, −17 + 23i along b and −11 + 25i along c. Depending on the polarisation, it reflects 62% along a, 72% along b and 67% along c, a contrast of 10 points.", "The absorption of a small sphere of it in water has no strong, clear peak between 0.5 and 5 eV, but rises to 198 μm² per μm³ by 5 eV. The sphere's plasmon needs ε₁ near −3.5 and a small ε₂.", "From 1.26 eV to 1.50 eV, ε₁ is negative for one polarisation and positive for another. But to count as hyperbolic it has to be larger in size than ε₂ in both, and no such range is 0.05 eV wide. Within that stretch it comes nearest at 1.32 eV, where ε is 2.7 + 23i along a, −36 + 27i along b and −2.4 + 19i along c."]}, "run_times": {"this_property": ["r²SCAN single point with independent-particle optics (7 atoms, 400 k-points, 100-point k-mesh for the optics, 91 bands, k·p interpolation between the k-points): 58 s on 4 vCPUs (AMD EPYC)."]}}